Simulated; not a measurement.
{"formula": "AgMn(PO4)2", "space_group": "P-1", "property": "orbital make-up of the electronic states", "method": {"name": "r²SCAN+U (U = 1.7 eV on Mn), with Löwdin's projections of the states", "program": "our DFT code", "known_error": "In our tests on eleven compounds of Cr to Ni, VASP's U, which acts on other orbitals than our DFT code's, gave the d states 1 to 9 points more of the valence edge, in one made the lowest empty state another band's, and moved the d states' centre up by up to 0.4 eV and the anion's p down by up to 0.6 in the five where those were compared, while another choice of orbitals often changes a share by 10 to 60% of itself."}, "notes": ["Our DFT code projects the states on free atoms' orbitals, made orthogonal by Löwdin's method, and our own script averages over energy, so counts and shares are approximate.", "A shell's centre is the mean energy of the middle 80% of its filled states, over all its element's atoms, and its marks are the means around their 10% and 90% points. Its count includes its share of the bonds, so a formally empty shell has one too.", "What a shell has below the lowest energy that is counted, as in the 2s bands of N, O and F, is left out, so its count can be short.", "Energies are from the valence-band top, and states are counted down to −12 eV. A shell may have gaps between its marks, so its centre is a mean and needn't be a level. Weight in a distant band can pull a mark far out, and the centre too.", "The U lowers the filled states of the shell that it acts on and raises the empty ones, so these figures depend on its size.", "The shares of the highest filled and the lowest empty state are means over any states that are degenerate with them. Those within 0.3 eV can differ, since a flatter band nearby can outweigh that state.", "The rest of the states lies in shells that aren't named, such as most elements' outer s, or in no orbital, as between the atoms. Most metals' empty p shells aren't projected on, so their neighbours' counts and shares take in part of that weight.", "The remaining notes are on the crystal's structure and ground state.", "r²SCAN+U can choose the wrong magnetic order, or give one to a crystal that really has none."], "caution": "The crystal's structure or ground state is in some doubt; see the notes after the results.", "values": {"filled_shells": {"Ag 4d": {"electrons_per_atom": 9.5, "centre_eV": -2.61, "lower_mark_eV": -4.3, "upper_mark_eV": -1.4}, "Mn 3d": {"electrons_per_atom": 4.7, "centre_eV": -4.33, "lower_mark_eV": -6.9, "upper_mark_eV": -1.5}, "P 3p": {"electrons_per_atom": 1.0, "centre_eV": -5.22, "lower_mark_eV": -6.7, "upper_mark_eV": -2.3}, "O 2p": {"electrons_per_atom": 5.0, "centre_eV": -3.05, "lower_mark_eV": -6.7, "upper_mark_eV": -0.6}}, "shares_within_0.3_eV_of_the_valence_band_top_percent": {"O 2p": 84, "Ag 4d": 10, "Mn 3d": 3, "the rest": 3}, "shares_within_0.3_eV_of_the_conduction_band_bottom_percent": {"O 2p": 54, "Ag 4d": 31, "Mn 3d": 3, "P 3p": 1, "the rest": 12}, "shares_of_the_highest_filled_state_percent": {"O 2p": 87, "Ag 4d": 7, "Mn 3d": 3, "P 3p": 1, "the rest": 2}, "shares_of_the_lowest_empty_state_percent": {"O 2p": 57, "Ag 4d": 30, "the rest": 13}, "other_spins_edge_below_the_valence_band_top_eV": 0.16, "other_spins_edge_above_the_conduction_band_bottom_eV": 2.82, "top_and_bottom_have_opposite_spins": false}, "structure": {"cell": {"a": 4.697, "b": 4.725, "c": 7.883, "alpha": 83.02, "beta": 83.57, "gamma": 60.62}, "sites": [["Ag", "1a", 0, 0, 0], ["Mn", "1h", 0.5, 0.5, 0.5], ["P", "2i", 0.1895, 0.1958, 0.2987], ["O", "2i", 0.1413, 0.5251, 0.6412], ["O", "2i", 0.2166, 0.8607, 0.3577], ["O", "2i", 0.2184, 0.2202, 0.1018], ["O", "2i", 0.4762, 0.2229, 0.3563]], "relaxed_in": "r²SCAN+U (U = 1.7 eV on Mn)", "starting_structure": "a calculated one from the Alexandria database"}, "ground_state": {"method": "r²SCAN+U", "program": "our DFT code", "energy_above_hull_meV_per_atom": 72, "magnetic_order": "ferrimagnetic"}, "notes_on_the_results": {"notes": ["The remaining notes are on the crystal's structure and ground state.", "The crystal's relaxation moved far from the starting structure.", "The crystal's relaxation began in space group R-3 with 12 atoms in the primitive cell, and didn't keep that symmetry.", "The electrons with a U may settle in several states, and this is the lowest that a search found in this cell.", "The crystal has moments on Ag, which has no U, and in our tests on such compounds so narrow a gap in r²SCAN+U was typically a seventh of HSE06's."]}, "run_times": {"this_property": ["Our DFT code, r²SCAN+U single point with density of states (12 atoms, 405 k-points, 1,372-point k-mesh for the density of states, spin-polarised): 1.8 min on 16 vCPUs (AMD EPYC)."]}}